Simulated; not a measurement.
{"series": "On fluorinated bixbyite In₂O₃(111), with 3.4 F per nm², MCl₄ hands one Cl to one In atom, and leaves with one of the surface's halogen atoms", "what_changes": "the central atom M", "about": "These values are gathered from the members' own records, and the series may have further members that aren't given here. A pair of members is compared in the methods that have both. The methods disagree on it if two put it in opposite orders, each by more than any stated margin, and it's otherwise too close to tell if one is within that margin. Signs are counted likewise. A percentage is null where the mean size is within the margin. Agreement between methods doesn't show that they're right.", "quantities": [{"quantity": "the saddle's energy from the gas, in eV", "methods_and_checks": ["A model of a step in thermal atomic layer etching. Materials and reagents are varied systematically, so this pair needn't be a known or workable etch. A star marks what is bound to the surface. Each gas is the one written molecule, though some would condense or form dimers, as those of Al and Ga do strongly. Plane-wave PAW DFT on slabs in the DFT code, with no zero-point terms. A learned potential proposed the structures, r²SCAN+rVV10 converged them, and any other method is a single point on those. This sort missed our check against the temperatures at which chlorosilanes begin to exchange Cl for F on fluoride powders, which tests only an order. Over 14 cases, the path's highest point over the free reagent in r²SCAN+rVV10 put 16 of 22 like pairs (73%) in the measured order, where the mark was 75% and chance gives 50%. No other reagent or sort of surface was tested. Si(CH₃)₄, which doesn't react, lay above SiCl₄ on 5 of the 5 fluorides that have both values, where the mark was 5 of 6. No single step's measured barrier was found. RPBE has no dispersion term, so can put a state that dispersion binds, as it does a large adsorbed molecule, far too high. The methods' agreement is therefore also counted without it. A search with twice the effort and another seed led DFT to a highest saddle or a product over 0.1 eV lower in 8 of 28 repeated cases (by up to 1.19 eV), and to another sort of outcome in 3. On bare oxides alone, it found a lower one in 4 of 7. "], "members": [{"member": "Si", "note": "F* + SiCl₄ → Cl* + SiFCl₃. Si goes to a bridging F of the same In atom. Its own record lists a doubt.", "r²SCAN+rVV10": 0.26, "HSE06-D3(BJ)": 0.13, "rev-vdW-DF2": 0.47, "RPBE": 1.68, "ωB97M-V": 0.23}, {"member": "Sn", "note": "F* + SnCl₄ → Cl* + SnFCl₃. Sn goes to a bridging F that isn't bonded to that In atom. The Sn–F bond is already made at the path's start, and its forming may have a barrier. In r²SCAN+rVV10 this path's own products lie 0.6 eV above the saddle. No path was converged up to one of its minima, so a higher saddle may lie there. Its own record lists a doubt.", "r²SCAN+rVV10": -0.71, "HSE06-D3(BJ)": -0.77, "rev-vdW-DF2": -0.17, "RPBE": 1.17, "ωB97M-V": -0.61}, {"member": "Ti", "note": "No reliable value was found."}], "agreement": {"margin": 0.03, "all methods but RPBE": {"on_each_member's_sign": {"agree": 2, "disagree": 0}, "on_each_pair's_order": {"agree": 1, "disagree": 0}}, "all methods": {"on_each_member's_sign": {"agree": 1, "disagree": 1}, "on_each_pair's_order": {"agree": 1, "disagree": 0}}, "HSE06-D3(BJ) against r²SCAN+rVV10": {"on_each_member's_sign": {"agree": 2, "disagree": 0}, "on_each_pair's_order": {"agree": 1, "disagree": 0}, "mean_difference": -0.095, "mean_absolute_difference_as_percent_of_the_mean_size": 19.6, "mean_absolute_difference_in_changes_between_members_as_percent_of_their_mean_size": 7.2}, "rev-vdW-DF2 against r²SCAN+rVV10": {"on_each_member's_sign": {"agree": 2, "disagree": 0}, "on_each_pair's_order": {"agree": 1, "disagree": 0}, "mean_difference": 0.375, "mean_absolute_difference_as_percent_of_the_mean_size": 77.3, "mean_absolute_difference_in_changes_between_members_as_percent_of_their_mean_size": 34.0}, "ωB97M-V against r²SCAN+rVV10": {"on_each_member's_sign": {"agree": 2, "disagree": 0}, "on_each_pair's_order": {"agree": 1, "disagree": 0}, "mean_difference": 0.035, "mean_absolute_difference_as_percent_of_the_mean_size": 13.4, "mean_absolute_difference_in_changes_between_members_as_percent_of_their_mean_size": 13.4}, "RPBE against r²SCAN+rVV10": {"on_each_member's_sign": {"agree": 1, "disagree": 1}, "on_each_pair's_order": {"agree": 1, "disagree": 0}, "mean_difference": 1.65, "mean_absolute_difference_as_percent_of_the_mean_size": 340.2, "mean_absolute_difference_in_changes_between_members_as_percent_of_their_mean_size": 47.4}}}, {"quantity": "the adsorption energy, in eV", "methods_and_checks": ["A model of a step in thermal atomic layer etching. Materials and reagents are varied systematically, so this pair needn't be a known or workable etch. A star marks what is bound to the surface. Each gas is the one written molecule, though some would condense or form dimers, as those of Al and Ga do strongly. Plane-wave PAW DFT on slabs in the DFT code, with no zero-point terms. A learned potential proposed the structures, r²SCAN+rVV10 converged them, and any other method is a single point on those. This sort missed our check against the temperatures at which chlorosilanes begin to exchange Cl for F on fluoride powders, which tests only an order. Over 14 cases, the path's highest point over the free reagent in r²SCAN+rVV10 put 16 of 22 like pairs (73%) in the measured order, where the mark was 75% and chance gives 50%. No other reagent or sort of surface was tested. Si(CH₃)₄, which doesn't react, lay above SiCl₄ on 5 of the 5 fluorides that have both values, where the mark was 5 of 6. No single step's measured barrier was found. RPBE has no dispersion term, so can put a state that dispersion binds, as it does a large adsorbed molecule, far too high. The methods' agreement is therefore also counted without it. A search with twice the effort and another seed led DFT to a highest saddle or a product over 0.1 eV lower in 8 of 28 repeated cases (by up to 1.19 eV), and to another sort of outcome in 3. On bare oxides alone, it found a lower one in 4 of 7. "], "members": [{"member": "Si", "note": "No reliable value was found."}, {"member": "Sn", "note": "F* + SnCl₄ → Cl* + SnFCl₃. The gas is bound as an adduct, by its Sn to the surface's O. Its own record lists a doubt.", "HSE06-D3(BJ)": -2.07, "rev-vdW-DF2": -1.44, "RPBE": 0.14, "ωB97M-V": -1.96}, {"member": "Ti", "note": "F* + TiCl₄ → Cl* + TiFCl₃. The gas is bound as an adduct, by its Ti to the surface's O. Its own record lists a doubt.", "r²SCAN+rVV10": -2.15, "HSE06-D3(BJ)": -2.32, "rev-vdW-DF2": -1.56, "RPBE": 0.01, "ωB97M-V": -2.21}]}, {"quantity": "the reaction energy, in eV", "methods_and_checks": ["A model of a step in thermal atomic layer etching. Materials and reagents are varied systematically, so this pair needn't be a known or workable etch. A star marks what is bound to the surface. Each gas is the one written molecule, though some would condense or form dimers, as those of Al and Ga do strongly. Plane-wave PAW DFT on slabs in the DFT code, with no zero-point terms. A learned potential proposed the structures, r²SCAN+rVV10 converged them, and any other method is a single point on those. This sort missed our check against the temperatures at which chlorosilanes begin to exchange Cl for F on fluoride powders, which tests only an order. Over 14 cases, the path's highest point over the free reagent in r²SCAN+rVV10 put 16 of 22 like pairs (73%) in the measured order, where the mark was 75% and chance gives 50%. No other reagent or sort of surface was tested. Si(CH₃)₄, which doesn't react, lay above SiCl₄ on 5 of the 5 fluorides that have both values, where the mark was 5 of 6. No single step's measured barrier was found. RPBE has no dispersion term, so can put a state that dispersion binds, as it does a large adsorbed molecule, far too high. The methods' agreement is therefore also counted without it. A search with twice the effort and another seed led DFT to a highest saddle or a product over 0.1 eV lower in 8 of 28 repeated cases (by up to 1.19 eV), and to another sort of outcome in 3. On bare oxides alone, it found a lower one in 4 of 7. "], "members": [{"member": "Si", "note": "F* + SiCl₄ → Cl* + SiFCl₃. Its own record lists a doubt. ", "r²SCAN+rVV10": -0.93, "HSE06-D3(BJ)": -1.01, "rev-vdW-DF2": -0.84, "RPBE": -0.64, "ωB97M-V": -0.95}, {"member": "Sn", "note": "F* + SnCl₄ → Cl* + SnFCl₃. Its own record lists a doubt. ", "r²SCAN+rVV10": -0.06, "HSE06-D3(BJ)": -0.15, "rev-vdW-DF2": -0.03, "RPBE": 0.12, "ωB97M-V": -0.07}, {"member": "Ti", "note": "F* + TiCl₄ → Cl* + TiFCl₃. Its own record lists a doubt. ", "r²SCAN+rVV10": -0.6, "HSE06-D3(BJ)": -0.72, "rev-vdW-DF2": -0.57, "RPBE": -0.43, "ωB97M-V": -0.67}], "agreement": {"margin": 0.03, "all methods but RPBE": {"on_each_member's_sign": {"agree": 2, "disagree": 0, "too_close_to_tell": 1}, "on_each_pair's_order": {"agree": 3, "disagree": 0}}, "all methods": {"on_each_member's_sign": {"agree": 2, "disagree": 1}, "on_each_pair's_order": {"agree": 3, "disagree": 0}}, "HSE06-D3(BJ) against r²SCAN+rVV10": {"on_each_member's_sign": {"agree": 3, "disagree": 0}, "on_each_pair's_order": {"agree": 3, "disagree": 0}, "mean_difference": -0.0967, "mean_absolute_difference_as_percent_of_the_mean_size": 18.2, "mean_absolute_difference_in_changes_between_members_as_percent_of_their_mean_size": 4.6}, "rev-vdW-DF2 against r²SCAN+rVV10": {"on_each_member's_sign": {"agree": 2, "disagree": 0, "too_close_to_tell": 1}, "on_each_pair's_order": {"agree": 3, "disagree": 0}, "mean_difference": 0.05, "mean_absolute_difference_as_percent_of_the_mean_size": 9.4, "mean_absolute_difference_in_changes_between_members_as_percent_of_their_mean_size": 6.9}, "ωB97M-V against r²SCAN+rVV10": {"on_each_member's_sign": {"agree": 3, "disagree": 0}, "on_each_pair's_order": {"agree": 3, "disagree": 0}, "mean_difference": -0.0333, "mean_absolute_difference_as_percent_of_the_mean_size": 6.3, "mean_absolute_difference_in_changes_between_members_as_percent_of_their_mean_size": 6.9}, "RPBE against r²SCAN+rVV10": {"on_each_member's_sign": {"agree": 2, "disagree": 1}, "on_each_pair's_order": {"agree": 3, "disagree": 0}, "mean_difference": 0.213, "mean_absolute_difference_as_percent_of_the_mean_size": 40.3, "mean_absolute_difference_in_changes_between_members_as_percent_of_their_mean_size": 13.8}}}]}